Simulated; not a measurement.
{"formula": "NiO2", "space_group": "P-3m1", "property": "point defect", "of": {"defect": "S on O's site"}, "method": {"name": "HSE06 supercell at one k-point, with the atoms held where r²SCAN+rVV10 left them after a search in PBEsol, and corrected for its size", "program": "VASP 6.6.1, with our DFT code for the band gap and the permittivities, and pydefect 0.10.1 for the correction"}, "notes": ["Charges from +2 to −2 were calculated, in a supercell of 72 atoms whose images lie 9.6 Å apart. There, at one mean-value k-point, away from Γ, VASP relaxed twelve defect structures with PBEsol, and then, with r²SCAN+rVV10, the best at each charge that the defect held. A relaxation stops, often at its first step in the second functional, once it is predicted to gain under 4 meV more in the first or 8 meV in the second, and that gain is counted. One that runs out of steps may have up to 50 meV left. The size correction (after Kumagai and Oba) uses a static permittivity of 4.5 to 17.9 by axis.", "VASP then ran HSE06 on one of the defect's structures and on the perfect cell, with the atoms held. Those are the states that were stable in r²SCAN or might become so, and the hybrid hasn't tested any other charge. The valence-band top is the perfect cell's highest level, moved by r²SCAN's step from its k-point to the true top, and the gap of 2.5 eV is HSE06's by our DFT code.", "An electron that might trap itself beside it wasn't sought. Only the nearest neighbours are listed, so longer bonds may be left out. The host's Ni may turn high-spin beside a defect, which wasn't sought, so lower states may have been missed.", "In such a compound of Ni, HSE06's gap may be too wide as well as too narrow, and the levels' depths err with it.", "The remaining notes are on the crystal's structure and ground state.", "The gap in r²SCAN+rVV10 is typically 20 to 30% too narrow, by our tests."], "structure": {"cell": {"a": 2.772, "c": 4.335}, "sites": [["Ni", "1a", 0, 0, 0], ["O", "2d", "1/3", "2/3", 0.2168]], "relaxed_in": "r²SCAN+rVV10", "starting_structure": "a guess, made by putting other elements into another crystal's structure, and relaxing or resizing it with learned potentials"}, "values": {"host_band_gap_eV": 2.48, "stable_charges": [0], "transition_levels": []}, "ground_state": {"method": "r²SCAN+rVV10", "program": "our DFT code", "energy_above_hull_meV_per_atom": 19, "magnetic_order": "none"}, "notes_on_the_results": {"notes": ["The defect is neutral at every Fermi level, with no level found in the gap. No positive state was found to be stable in the gap. No negative state was found to be stable in the gap.", "Counting from the valence-band top, the study from r²SCAN+rVV10's energies, in the same gap, has no level in the gap.", "At a charge of 0, it has 3 Ni at 2.15 Å and 2 O at 2.62 Å, where O had 3 Ni at 1.86 Å, and lies 0.4 Å off the site.", "The remaining notes are on the crystal's structure and ground state.", "The crystal's relaxation began in space group C2/m with 3 atoms in the primitive cell, and ended within 0.03 Å of the higher symmetry of space group P-3m1."], "on_the_method": {"known_error": "This sort of defect wasn't checked systematically, but donors' levels deeper than 0.1 eV were 0.3 eV from measured ones on average, and anion vacancies' 0.5 eV."}}, "run_times": {"this_property": ["Our DFT code, r²SCAN single point, 2 runs (3 atoms): 4 s (288 k-points) and 8 s (1,296 k-points) on 4 vCPUs (AMD EPYC).", "Our DFT code, r²SCAN single point with band energies, 4 runs (3 atoms): from 4 s (288 k-points, bands at 54 k-points) to 8 s (288 k-points, bands at 518 k-points) on 4 vCPUs (AMD EPYC), summing to 23 s.", "Our DFT code, HSE06 single point with band energies (3 atoms, 600 k-points, bands at 7 k-points): 34 s on 16 vCPUs (AMD EPYC).", "Our DFT code, r²SCAN DFPT Γ-point phonons, permittivity and Born charges with their ground state (3 atoms, 726 k-points, 864-point k-mesh for the field's response in a reduced basis, 2,048-point k-mesh for the sum of the electric susceptibility): 57 s on 16 vCPUs (AMD EPYC).", "pydefect, finite-size charge corrections, 10 runs: 2 to 3 s each on 4 vCPUs, summing to 22 s.", "Its runs, timed or not, include those on the perfect crystal, and the semilocal search for the defect's structures."]}}